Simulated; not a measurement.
{"formula": "Ta6Nb3Pt", "space_group": "P2_1/m", "property": "relaxed structure and formation energy", "method": {"name": "r²SCAN", "program": "dft", "known_error": "On alloys and other crystals with few anions or none in our tests, it missed measured formation enthalpies by 0.05 eV per atom and volumes by 1.5% on average. Its competing phases and elements may have used any of our builds. Put on one zero, their energies agreed within 0.13 meV per atom in nine of ten, but about one magnetic run in fifty ended in another state."}, "notes": ["A learned potential took the relaxation's first steps, and DFT finished it. No distortion of lower symmetry was looked for, except any that an order of spins or orbitals brings, so the crystal may be unstable against one.", "The values with spin–orbit coupling rest on a further run, with no atom moved. All the others leave it out.", "The hull is built from a list of measured and predicted phases of these elements, in the same method. Most of those were relaxed by a learned potential and then loosely by DFT, which in a few left the potential's cell as it was.", "In our tests the cohesive energies of 22 transition metals missed by 0.4 eV per atom on average, and a compound carries its elements' errors in proportion.", "The states at the Fermi level are averaged over about 0.1 eV.", "A label such as Ta1 counts that element's sites, in the structure's order.", "The formation energy is relative to bcc Ta, bcc Nb and fcc Pt.", "Our list of phases has no other structure of this formula, so none was compared."], "structure": {"cell": {"a": 7.986, "b": 4.694, "c": 9.858, "beta": 107.03}, "sites": [["Ta", "2e", 0.0432, 0.25, 0.3954], ["Ta", "2e", 0.2599, 0.25, 1.0003], ["Ta", "2e", 0.3456, 0.25, 0.3007], ["Ta", "2e", 0.4491, 0.25, 0.5962], ["Ta", "2e", 0.6415, 0.25, 0.1904], ["Ta", "2e", 0.8627, 0.25, 0.8028], ["Nb", "2e", 0.1592, 0.25, 0.703], ["Nb", "2e", 0.7468, 0.25, 0.4983], ["Nb", "2e", 0.9466, 0.25, 0.0974], ["Pt", "2e", 0.5618, 0.25, 0.8835]], "relaxed_in": "r²SCAN", "before_relaxation": {"source": "a calculated one from the Alexandria database", "space_group": "P2_1/m", "cell": {"a": 8.02, "b": 4.719, "c": 9.902, "beta": 107.05}, "sites": [["Ta", "2e", 0.0439, 0.25, 0.3957], ["Ta", "2e", 0.2603, 0.25, 0.9998], ["Ta", "2e", 0.3465, 0.25, 0.3002], ["Ta", "2e", 0.4488, 0.25, 0.5957], ["Ta", "2e", 0.6427, 0.25, 0.1911], ["Ta", "2e", 0.8619, 0.25, 0.8028], ["Nb", "2e", 0.1582, 0.25, 0.7026], ["Nb", "2e", 0.747, 0.25, 0.4979], ["Nb", "2e", 0.9474, 0.25, 0.0979], ["Pt", "2e", 0.5612, 0.25, 0.8839]]}}, "values": {"formation_energy_eV_per_atom": -0.168, "energy_above_hull_meV_per_atom": 40, "cohesive_energy_eV_per_atom": 7.44, "band_gap_eV": 0.0, "states_at_fermi_level_per_eV_per_atom": 0.91, "unenhanced_sommerfeld_coefficient_mJ_per_K2_per_mol_of_atoms": 2.15, "density_g_per_cm3": 14.66, "volume_Å3_per_atom": 17.66, "magnetic_order": "none", "formation_energy_with_spin_orbit_eV_per_atom": -0.174, "band_gap_with_spin_orbit_eV": 0.0, "states_at_fermi_level_with_spin_orbit_per_eV_per_atom": 0.91, "dimensions_of_bonding": 3, "is_polar": false, "nearest_neighbours_Å": {"Ta–Pt": 2.71, "Ta–Nb": 2.78, "Ta–Ta": 2.78}, "neighbours": {"Ta1": "7 Nb at 2.81 to 2.90 Å and 7 Ta (1 at 2.83 and 6 at 3.25 to 3.33 Å)", "Ta2 and Ta5": "4 Nb at 2.80 to 2.93 Å, 3 Pt at 2.81 to 2.96 Å and 7 Ta at 2.84 to 3.37 Å", "Ta3": "8 Ta at 2.78 to 2.88 Å, 2 Pt at 3.18 Å and 4 Nb (2 at 3.23 and 2 at 3.29 Å)", "Ta4": "1 Pt at 2.71 Å, 9 Ta (3 at 2.78 to 2.87 and 6 at 3.27 to 3.37 Å) and 4 Nb (1 at 2.81 and 3 at 2.82 Å)", "Ta6": "1 Pt at 2.74 Å, 5 Nb at 2.78 to 2.87 Å and 8 Ta at 2.88 to 3.37 Å", "Nb1": "8 Ta at 2.80 to 2.90 Å, 1 Pt at 3.19 Å and 5 Nb (2 at 3.30, 1 at 3.32 and 2 at 3.33 Å)", "Nb2": "11 Ta at 2.82 to 3.29 Å and 3 Nb (2 at 3.30 and 1 at 3.32 Å)", "Nb3": "9 Ta at 2.78 to 3.23 Å, 1 Pt at 3.18 Å and 4 Nb (2 at 3.30 and 2 at 3.33 Å)", "Pt": "10 Ta at 2.71 to 3.18 Å and 2 Nb at 3.18 and 3.19 Å"}, "shortest_distances_of_other_pairs_Å": {"Pt–Pt": 3.62}, "lowest_mixture_of_other_formulas": [{"formula": "Ta4Nb4Pt", "space_group": "I4/mmm", "share_of_atoms": 0.675, "formation_energy_eV_per_atom": -0.23, "structure_is_by_analogy": true}, {"formula": "Ta", "space_group": "P-42_1m", "share_of_atoms": 0.192, "formation_energy_eV_per_atom": -0.01, "lies_below_the_elements_reference": true, "structure_is_from": "the Materials Project"}, {"formula": "Ta13Pt3", "space_group": "Pmmm", "share_of_atoms": 0.133, "formation_energy_eV_per_atom": -0.381, "structure_is_from": "our own calculations"}], "energy_above_that_mixture_meV_per_atom": 40}, "notes_on_the_results": {"notes": ["No lower state came from starting with parallel or opposed spins."]}, "run_times": {"relaxation_and_ground_state": ["The learned potential PET-MAD, first guess at the structure, which DFT may not use (20 atoms): 13 s on 4 vCPUs (AMD EPYC).", "r²SCAN single point (20 atoms, 32 k-points, spin-polarised): 22 s on 4 vCPUs (AMD EPYC).", "r²SCAN single point, 19 runs (20 atoms): from 16 s to 57 s (both of those: 96 k-points, spin-polarised, light settings) on 16 vCPUs, summing to 9.7 min.", "r²SCAN relaxation (20 atoms, 120 k-points, 6 steps): 35 s on 16 vCPUs (Intel Xeon).", "r²SCAN single point with band energies (20 atoms, 140 k-points, bands at 208 k-points): 57 s on 16 vCPUs (Intel Xeon).", "r²SCAN single point with density of states (20 atoms, 48 k-points, 384-point k-mesh for the density of states): 42 s on 16 vCPUs (Intel Xeon).", "r²SCAN+SOC single point with density of states (20 atoms, 48 k-points, 384-point k-mesh for the density of states): 93 s on 16 vCPUs (Intel Xeon).", "Together these used 3.6 vCPU-hours."]}}